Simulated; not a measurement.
{"formula": "Bi2MnGaO6", "space_group": "P1", "property": "effective masses", "method": {"name": "r²SCAN+U without spin–orbit coupling or phonons, as the bare bands' conductivity masses, averaged over each edge's carriers at 300 K", "program": "The DFT code and BoltzTraP2 26.3.1", "known_error": "We have no test on magnets, whose masses depend strongly on the functional and the U."}, "notes": ["A carrier's mass is the harmonic mean over directions.", "The distance to the next band is the least at one k-point, among the states within 0.1 eV of the edge.", "A density-of-states mass is that of one band with both spins which would hold as many carriers.", "Spin–orbit coupling on its heavy atoms can change the masses markedly.", "The moments are held in their order, which a real crystal may have lost at 300 K. Another order, even of nearly the same energy, can halve or double a heavy mass.", "These masses can depend strongly on the U, and with the same U two codes differed by a quarter in one of our tests. Real carriers in such a crystal may hop as small polarons, which are left out.", "Coordinates of k are in the reciprocal axes of the conventional cell.", "The remaining notes are on the crystal's structure and ground state.", "In our tests on oxides, the gap in r²SCAN with a U missed measured ones by 0.5 eV on average, and was about as often too wide as too narrow.", "r²SCAN+U can choose the wrong magnetic order, or give one to a crystal that really has none."], "caution": "Some of these results are doubtful; see the notes after them.", "values": {"electron_mass_mₑ": 1.4, "electron_masses_by_direction_mₑ": {"at 24° from [110]": 1.0, "at 22° from [1−10]": 1.2, "at 8° from the normal to the ab plane": 3.2}, "electron_density_of_states_mass_mₑ": 1.5, "effective_density_of_conduction_states_at_300_K_per_cm3": 4.4e+19, "conduction_bottom_at": "near k = (0.5, 0.47, −0.24)", "distance_to_the_next_conduction_band_of_its_spin_eV": 1.56, "distance_to_the_conduction_bottom_of_the_other_spin_eV": 1.33, "hole_mass_mₑ": 1.6, "hole_masses_by_direction_mₑ": {"at 8° from the normal to the ab plane": 0.79, "at 11° from a": 3.2, "at 8° from b": 4.1}, "hole_density_of_states_mass_mₑ": 1.3, "effective_density_of_valence_states_at_300_K_per_cm3": 3.8e+19, "valence_top_at": "Γ", "distance_to_the_next_valence_band_of_its_spin_eV": 0.84, "distance_to_the_valence_top_of_the_other_spin_eV": 0.78}, "structure": {"cell": {"a": 5.39, "b": 5.477, "c": 5.622, "alpha": 118.25, "beta": 117.44, "gamma": 90.56}, "sites": [["Bi", "1a", 0, 0, 0], ["Bi", "1a", 0.4783, 0.4956, 0.9888], ["Mn", "1a", 0.7627, 0.3367, 0.5541], ["Ga", "1a", 0.273, 0.8328, 0.5583], ["O", "1a", 0.0665, 0.1557, 0.5666], ["O", "1a", 0.106, 0.6539, 0.113], ["O", "1a", 0.4462, 0.1094, 0.0482], ["O", "1a", 0.5382, 0.6084, 0.6535], ["O", "1a", 0.6004, 0.1266, 0.6665], ["O", "1a", 0.9668, 0.6432, 0.5616]], "relaxed_in": "r²SCAN+U (U = 1.7 eV on Mn)", "starting_structure": "a calculated one from the Alexandria database"}, "ground_state": {"method": "r²SCAN+U", "program": "dft", "energy_above_hull_meV_per_atom": 48, "magnetic_order": "ferromagnetic"}, "notes_on_the_results": {"notes": ["The gap of these bands, 1.14 eV, is well under HSE06's, 2.49, but HSE06 can overstate the gaps of such compounds, so either may be the nearer.", "The remaining notes are on the crystal's structure and ground state.", "The gap depends on the magnetic order: on the k-points of the final runs in r²SCAN+U, an order with opposed spins at +3.8 meV per Mn has a gap about 0.4 eV wider than the given order's."]}, "run_times": {"this_property": ["r²SCAN+U single point with band energies, 6 runs (10 atoms, 392 k-points, spin-polarised): from 23 s (bands at 1 k-point) to 38 s (bands at 320 k-points) on 16 vCPUs (AMD EPYC), summing to 3.4 min.", "BoltzTraP2, band interpolation and Boltzmann transport (10 atoms, 2 bands, 724 irreducible k-points): 20 s on 4 vCPUs (Intel Xeon).", "Together these used 55 vCPU-minutes."]}}